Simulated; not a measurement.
{"formula": "CaS2", "space_group": "I4/mcm", "property": "orbital make-up of the electronic states", "method": {"name": "r²SCAN, with Löwdin's projections of the states", "program": "our DFT code", "known_error": "In our tests on 61 crystals, our DFT code and VASP agreed within 0.05 eV on a centre and 1 point on a share nine times in ten, but another choice of orbitals often changes a share by 10 to 60% of itself, and typically moves a centre by 0.1 eV, or by 0.3 for an early metal's d and 0.7 for a metal's p."}, "notes": ["Our DFT code projects the states on free atoms' orbitals, made orthogonal by Löwdin's method, and our own script averages over energy, so counts and shares are approximate.", "A shell's centre is the mean energy of the middle 80% of its filled states, over all its element's atoms, and its marks are the means around their 10% and 90% points. Its count includes its share of the bonds, so a formally empty shell has one too.", "Energies are from the valence-band top, and states are counted down to −17 eV. A shell may have gaps between its marks, so its centre is a mean and needn't be a level. Weight in a distant band can pull a mark far out, and the centre too.", "The shares of the highest filled and the lowest empty state are means over any states that are degenerate with them. Those within 0.3 eV can differ, since a flatter band nearby can outweigh that state.", "The rest of the states lies in shells that aren't named, such as most elements' outer s, or in no orbital, as between the atoms. Most metals' empty p shells aren't projected on, so their neighbours' counts and shares take in part of that weight.", "The empty d shell of Ca is projected on for the shares, and not for the counts.", "The d shell of Ca is wide enough to take in part of the neighbours' states, so its weight in the filled states can be too high.", "The remaining notes are on the crystal's structure and ground state.", "The gap in r²SCAN is typically 20 to 30% too narrow, by our tests."], "caution": "The crystal's structure or ground state is in some doubt; see the notes after the results.", "values": {"filled_shells": {"S 3p": {"electrons_per_atom": 4.8, "centre_eV": -3.64, "lower_mark_eV": -6.7, "upper_mark_eV": -1.5}}, "shares_within_0.3_eV_of_the_valence_band_top_percent": {"S 3p": 93, "Ca 3d": 6, "the rest": 1}, "shares_within_0.3_eV_of_the_conduction_band_bottom_percent": {"S 3p": 54, "Ca 3d": 23, "the rest": 23}, "shares_of_the_highest_filled_state_percent": {"S 3p": 97, "Ca 3d": 3, "the rest": 1}, "shares_of_the_lowest_empty_state_percent": {"S 3p": 48, "Ca 3d": 25, "the rest": 27}}, "structure": {"cell": {"a": 5.913, "c": 7.194}, "sites": [["Ca", "4a", 0, 0, 0.25], ["S", "8h", 0.1258, 0.6258, 0]], "relaxed_in": "r²SCAN", "starting_structure": "a calculated one from the Alexandria database"}, "ground_state": {"method": "r²SCAN", "program": "our DFT code", "energy_above_hull_meV_per_atom": 66, "magnetic_order": "none"}, "notes_on_the_results": {"notes": ["The remaining notes are on the crystal's structure and ground state.", "Learned potentials relaxed some other structures of this formula and put them higher, and DFT didn't calculate them, so one may still be lower."]}, "run_times": {"this_property": ["Our DFT code, r²SCAN single point with density of states, 2 runs (6 atoms, 6×6×6 k-mesh, 13×13×13 k-mesh for the density of states): 9 to 17 s each on 4 vCPUs (AMD EPYC).", "Of these, the runs added for the analysis of the shells (methods run: r²SCAN) used 36 vCPU-seconds.", "Of these, the runs added for the analysis of the band edges (methods run: r²SCAN) used 68 vCPU-seconds.", "A calculation may also rest on runs that weren't added for it."]}}